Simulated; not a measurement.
{"formula": "Cu2Zn7Ga2", "space_group": "C2/m", "property": "orbital make-up of the electronic states", "method": {"name": "r²SCAN, with Löwdin's projections of the states", "program": "our DFT code", "known_error": "In our tests on 61 crystals, our DFT code and VASP agreed within 0.05 eV on a centre and 1 point on a share nine times in ten, but another choice of orbitals often changes a share by 10 to 60% of itself, and typically moves a centre by 0.1 eV, or by 0.3 for an early metal's d and 0.7 for a metal's p."}, "notes": ["Our DFT code projects the states on free atoms' orbitals, made orthogonal by Löwdin's method, and our own script averages over energy, so counts and shares are approximate.", "A shell's centre is the mean energy of the middle 80% of its filled states, over all its element's atoms, and its marks are the means around their 10% and 90% points. Its count includes its share of the bonds, so a formally empty shell has one too.", "In our tests against measurement (in arXiv:1505.05245 and arXiv:2007.11150), r²SCAN put the d states of Zn and Cd 1.6 to 3.2 eV too high.", "Energies are from the Fermi level, and states are counted down to −12 eV, or −17 for Zn 3d, Ga 4s and Ga 4p. A shell may have gaps between its marks, so its centre is a mean and needn't be a level. Weight in a distant band can pull a mark far out, and the centre too.", "Densities of states are of both spins, and are converged to about 5%, except beside narrow peaks and in dips. Those at the Fermi level are averaged over about 0.1 eV, so beside a steep edge they take in its tail."], "caution": "Some of these results are doubtful; see the notes after them.", "values": {"filled_shells": {"Cu 3d": {"electrons_per_atom": 9.8, "centre_eV": -4.0, "lower_mark_eV": -4.9, "upper_mark_eV": -3.1}, "Zn 3d": {"electrons_per_atom": 10.0, "centre_eV": -8.04, "lower_mark_eV": -8.6, "upper_mark_eV": -7.5}, "Ga 4s": {"electrons_per_atom": 1.5, "centre_eV": -6.86, "lower_mark_eV": -10.7, "upper_mark_eV": -1.7}, "Ga 4p": {"electrons_per_atom": 3.2, "centre_eV": -4.3, "lower_mark_eV": -8.9, "upper_mark_eV": -1.0}}, "states_at_the_fermi_level_per_eV_per_atom": 0.26, "mean_states_per_eV_per_atom_in_ranges_from_the_fermi_level": {"−1.5 to 0 eV": 0.23, "−0.3 to 0 eV": 0.25, "0 to 0.3 eV": 0.27, "0 to 1.5 eV": 0.29}, "shares_at_the_fermi_level_percent": {"Ga 4p": 21, "Ga 4s": 8, "Cu 3d": 6, "Zn 3d": 2, "the rest": 63}, "states_at_the_fermi_level_per_eV_per_atom_of_its_element": {"Cu 3d": 0.089, "Zn 3d": 0.007, "Ga 4s": 0.11, "Ga 4p": 0.3}}, "structure": {"cell": {"a": 6.5, "b": 7.629, "c": 6.494, "beta": 102.17}, "sites": [["Cu", "4i", 0.3874, 0, 0.1546], ["Zn", "2a", 0, 0, 0], ["Zn", "4i", 0.1308, 0, 0.3916], ["Zn", "8j", 0.2201, 0.3153, 0.1796], ["Ga", "4h", 0, 0.3158, 0.5]], "relaxed_in": "r²SCAN", "starting_structure": "a calculated one from the Alexandria database"}, "ground_state": {"method": "r²SCAN", "program": "our DFT code", "energy_above_hull_meV_per_atom": 72, "magnetic_order": "none"}, "notes_on_the_results": {"notes": ["Within 1.5 eV of the Fermi level the density of states, per eV and atom and averaged over about 0.1 eV, is highest (0.32) at +0.45 eV. Within 1.5 eV of the Fermi level it is lowest (0.21) at −1.10 eV.", "The rest of the states lies in shells that aren't named, such as most elements' outer s, or in no orbital, as between the atoms. At the Fermi level it is so large that the named shells are a poor description. Most metals' empty p shells aren't projected on, so their neighbours' counts and shares take in part of that weight."]}, "run_times": {"this_property": ["Our DFT code, r²SCAN single point with density of states (11 atoms, 294 k-points, 2,156-point k-mesh for the density of states): 44 s on 16 vCPUs (AMD EPYC)."]}}